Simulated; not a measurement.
{"formula": "TlH2I3", "space_group": "C2/c", "property": "Bader charges", "method": {"name": "r²SCAN+rVV10, with Bader's analysis of the density", "program": "our DFT code", "known_error": "In our tests on over 100 crystals, our DFT code's and VASP's mean charges of an element differed by 0.01 e in the median, and by about 0.3 e at most, in perchlorates, where our DFT code's match a calculation with all the electrons."}, "notes": ["Sites are numbered by element in the order of the structure's list, and are given only where an element's atoms differ by 0.05 e or more.", "A Bader charge is not an oxidation state: in a salt it's usually smaller, and in an alloy it also counts how the atoms share the space.", "Our own script averages the atoms' charges, and gives any maximum of the density on a bond between two like atoms of a non-metal or metalloid to those atoms.", "The values leave out spin–orbit coupling.", "The remaining notes are on the crystal's structure and ground state.", "Without spin–orbit coupling, the gap in r²SCAN+rVV10 of a halide of Tl or Pb is typically about 10% too narrow.", "With spin–orbit coupling a gap in r²SCAN+rVV10 is usually too narrow, so it needn't be nearer the real one than the gap without."], "caution": "The crystal's structure or ground state is in some doubt; see the notes after the results.", "values": {"mean_charges_e": {"Tl": 0.66, "H": 0.06, "I": -0.26}, "charges_of_unlike_sites_e": {"I1": -0.41, "I2": -0.19}, "mean_basin_volumes_Å3": {"Tl": 34.7, "H": 5.7, "I": 46.6}}, "structure": {"cell": {"a": 11.72, "b": 9.292, "c": 8.084, "beta": 122.33}, "sites": [["Tl", "4e", 0, 0.1487, 0.25], ["H", "8f", 0.1245, 0.4044, 0.7874], ["I", "4e", 0, 0.7799, 0.25], ["I", "8f", 0.211, 0.447, 0.2793]], "relaxed_in": "r²SCAN+rVV10", "starting_structure": "a calculated one from the Alexandria database"}, "ground_state": {"method": "r²SCAN+rVV10", "program": "our DFT code", "energy_above_hull_meV_per_atom": 61, "magnetic_order": "none"}, "notes_on_the_results": {"notes": ["The remaining notes are on the crystal's structure and ground state.", "The crystal's relaxation moved far from the starting structure."]}, "run_times": {"this_property": ["Our DFT code, r²SCAN+rVV10 single point with Bader charges (12 atoms, 120 k-points): 13 s on 16 vCPUs (Intel Xeon)."]}}